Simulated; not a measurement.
{"film": "amorphous In–Ga–Zn oxide (In:Ga:Zn = 1:1:2)", "defect": "one added H", "method": "Plane-wave PAW DFT in VASP 6.6.1, with the potentials In_d, Ga_d_GW, Zn, O and H, at 450 eV, in a periodic amorphous cell of about 72 metal atoms, made self-consistent at the one k-point (¼, ¼, ¼). Each run begins with a rough one in PBEsol, which in a charged cell gives a BRMIX warning, as it starts from neutral atoms. Every run is a single point at a structure that r²SCAN relaxed in our DFT code, in a cell that a learned potential had quenched. A defect's structure is a minimum from a search about one site. It needn't be the lowest there, nor its charge the stable one. The cell has one defect for about 100 O, and a uniform background cancels any charge. Its O are matched to the perfect film's by the least movement, which also names any vacant site, and a distance from the defect is from the nearest of that site and its H. r²SCAN and LAK are meta-GGAs, and HSE06 is a screened hybrid. A quadrupole coupling, as NMR sees it, is C_Q = eQV_zz/h, where V_zz is the largest principal value in size of the electric field gradient at the nucleus, with the atoms at rest and no spin. η is that tensor's asymmetry, from 0 to 1, and near 1 the sign of C_Q means little. Q is 2.85783 for ²H, −25.58 for ¹⁷O, 772 for ¹¹⁵In, 107 for ⁷¹Ga and 122 for ⁶⁷Zn, in mb (Pyykkö, Mol. Phys. 116, 1328, 2018), the last good to 8%. The cores are frozen, so their polarisation is left out. The atoms described are any H, any hydroxyl's O, the nearest metal to any H on metal and, where electrons are trapped, the nearby metal or pair of metals whose spheres gain most s electrons in r²SCAN. Beside an H, those must also match the metals that hold the electrons in our DFT code. If that leaves no O or no metal, the most changed one is added, which is that within 4 Å whose 1s level the defect moves most, up or down. In, Ga and Zn count as bonded to O within 2.65, 2.35 and 2.5 Å, and to H within 2.45, 2.2 and 2.25, and H to O within 1.3.", "film's_making": "The film is modelled by 8 cubic, periodic and stoichiometric cells of 162 atoms, with no surface and no hydrogen of their own. A learned potential cooled each from a melt, at 30 K/ps from 1,900 to 700 K, at no pressure. Most compositions were cooled more slowly, but those like this one then tend to crystallise. r²SCAN relaxed the cells to zero pressure, though a cube keeps a shear stress of about 1 GPa, and aged them: it put a vacancy (neutral, and +2) or a proton at each O, or a hydride beside each metal atom, relaxed, undid that and relaxed again, and kept any form that was over 0.04 eV lower with no O–O or metal–metal bond. A wider search can still find lower ones. A sputtered or ALD film isn't made so, and its structure may differ.", "known_errors": "Against PySCF's r²SCAN with all electrons in 11 small molecules, the gradients at In, Ga and Zn were on average 10 to 12% too small with the usual potentials, and 2 to 4% with semicore ones, which free the next s and p shells. With either they were about 4% too small at O, and 3% too large at H. In four cells of amorphous InGaZnO₄, semicore potentials raised In's by 10%, Ga's by 9% and Zn's by 4%. No value here is corrected for that. In five defects' cells with the usual potentials, a cutoff of 600 eV or four k-points moved an element's in r²SCAN by under 1% on average. No larger cell was tried, and no second code has repeated a film.", "lab_check": "Against seven measured couplings of Zn, Ga and O in crystalline oxides and hydroxides, r²SCAN's median miss was 20%, which misses our bar of 15%, LAK's 20% and HSE06's 18%. r²SCAN's were 20 to 26% too small at three Ga, 43% at the one Zn, and up to 17% too large at three O. With semicore potentials, which we tried afterwards, its median miss was 18%. We found none at In or H, or in a film.", "series": "Quadrupole couplings: added H atoms in amorphous In–Ga–Zn oxide (In:Ga:Zn = 1:1:2)", "cell": {"name": "cell 4, site 136", "atoms_with_no_defect": "In18 Ga18 Zn36 O90", "side_Å": 12.73, "film's_density_g/cm³": 5.67}, "charge": "−1", "hydrogen_is": "a hydroxyl", "atoms_within_4_Å_of_the_defect_or_described_below,_by_their_numbers_in_this_cell,_xyz_in_Å": "H 162: 0.00 0.00 0.00; O 161: 0.05 0.97 0.23; O 136: -0.13 -1.56 0.00; Zn 58: 1.61 2.00 -0.29; Zn 50: -1.33 2.22 -0.10; Ga 28: -2.05 -1.59 -0.06; Ga 35: 1.02 -1.88 1.49; O 106: 0.11 -0.77 2.63; In 1: 0.24 1.37 2.49; In 9: -0.05 -1.79 -2.27; O 105: 1.00 0.00 -2.74; O 75: -1.99 -1.11 -1.88; O 152: 2.99 0.73 -0.59; O 81: -3.12 -0.65 1.07; O 72: -1.62 2.26 1.96; Ga 24: 2.77 -0.13 -2.19; O 123: 1.47 2.84 1.61; O 101: 2.85 -1.61 1.52; O 124: -3.18 2.17 -0.37; O 154: -1.10 2.51 -2.82; O 117: 1.45 3.19 -1.80; Zn 62: 0.42 1.59 -3.63; Zn 37: -3.44 1.38 1.49; Zn 46: 1.98 -3.30 -2.10", "about_this_form": ["A wider search in r²SCAN has since found a lower form at this site and charge.", "Its H is bonded as at charge +1, and metals nearby trap the two further electrons. Except in Ga-rich films with no In, such forms nearly always lie over their site's form at +1 in HSE06, even with the Fermi level at the conduction edge.", "The film doesn't go back once this defect is undone, so its changes include a lasting rearrangement."], "nuclei": [{"nucleus": "²H of atom 162", "is": "a hydroxyl's H", "neighbours_(and_how_many_O_each_metal_has)": "nearest O at 1.002 and 1.56 Å; its O has Zn at 1.89 Å (4 O), Zn at 1.94 Å (4 O), In at 2.29 Å (6 O)", "C_Q_MHz": {"r²SCAN": 0.182, "LAK": 0.18, "HSE06": 0.182}, "η": {"r²SCAN": 0.05, "LAK": 0.05, "HSE06": 0.05}}, {"nucleus": "¹⁷O of atom 161", "is": "a hydroxyl's O", "neighbours_(and_how_many_O_each_metal_has)": "Zn at 1.89 Å (4 O), Zn at 1.94 Å (4 O), In at 2.29 Å (6 O); H at 1.002 Å", "from_the_defect_Å": 1.0, "in_the_perfect_film": "Zn at 1.91 Å (4 O), Zn at 1.98 Å (4 O), In at 2.04 Å (4 O), In at 2.32 Å (6 O)", "moved_from_there_Å": 0.16, "in_the_perfect_film_in_r²SCAN": {"C_Q_MHz": -2.49, "η": 0.7}, "C_Q_MHz": {"r²SCAN": -4.46, "LAK": -4.6, "HSE06": -4.54}, "η": {"r²SCAN": 0.41, "LAK": 0.4, "HSE06": 0.38}}, {"nucleus": "¹¹⁵In of atom 9", "is": "a metal with a share of the trapped electrons", "neighbours": "O at 2.09, 2.12 and 2.28 Å; nearest metal Zn at 2.53 Å", "from_the_defect_Å": 2.9, "in_the_perfect_film": "O at 2.03, 2.03, 2.04 and 2.09 Å; nearest metal Zn at 3.16 Å", "moved_from_there_Å": 1.55, "s_electrons_gained_in_r²SCAN": 0.2, "in_the_perfect_film_in_r²SCAN": {"C_Q_MHz": 123, "η": 0.45}, "C_Q_MHz": {"r²SCAN": -393, "LAK": -404, "HSE06": -418}, "η": {"r²SCAN": 0.84, "LAK": 0.8, "HSE06": 0.83}}, {"nucleus": "⁶⁷Zn of atom 46", "is": "a metal with a share of the trapped electrons", "neighbours": "O at 1.94, 1.99 and 1.99 Å; nearest metal In at 2.53 Å", "from_the_defect_Å": 4.38, "in_the_perfect_film": "O at 1.87, 1.91, 2.03 and 2.08 Å; nearest metal In at 3.05 Å", "moved_from_there_Å": 0.5, "s_electrons_gained_in_r²SCAN": 0.05, "in_the_perfect_film_in_r²SCAN": {"C_Q_MHz": -26.8, "η": 0.47}, "C_Q_MHz": {"r²SCAN": 25.2, "LAK": 25.6, "HSE06": 25.9}, "η": {"r²SCAN": 0.53, "LAK": 0.49, "HSE06": 0.53}}], "other_atoms_within_4_Å": {"columns": "the atom (and its neighbours), its distance from the defect in Å, C_Q in MHz in the perfect film in r²SCAN, the same here in r²SCAN, LAK and HSE06, and η here in r²SCAN", "rows": ["O 136 (InGa2, was InGaZn2) 1.56 3.10 -3.90 -3.78 -4.05 0.79", "Zn 58 (4 O) 2.59 17.8 21.9 22.1 22.2 0.15", "Zn 50 (4 O) 2.59 -18.9 -23.4 -23.5 -24.5 0.96", "Ga 28 (4 O) 2.59 26.9 18.3 18.3 19.0 0.65", "Ga 35 (4 O) 2.60 19.0 19.8 19.6 20.4 0.52", "O 106 (In2Ga) 2.74 -4.29 3.57 3.28 3.78 0.83", "In 1 (6 O) 2.85 -157 161 160 -171 1.00", "O 105 (InGaZn) 2.91 4.23 4.58 4.23 4.78 0.17", "O 75 (InGa2) 2.95 5.55 5.17 4.73 5.43 0.29", "O 152 (GaZn2) 3.13 4.98 4.94 4.58 5.14 0.38", "O 81 (InGaZn2) 3.37 -4.12 -4.70 -4.50 -4.86 0.67", "O 72 (InGaZn2) 3.41 3.66 3.81 3.62 3.96 0.28", "Ga 24 (4 O) 3.53 13.5 -7.0 -7.0 -7.2 0.83", "O 123 (In2Zn2) 3.58 4.21 4.03 3.78 4.21 0.75", "O 101 (InGaZn2) 3.61 3.35 4.01 3.81 4.16 0.48", "O 124 (InZn3) 3.87 -3.51 -3.47 -3.20 -3.69 0.56", "O 154 (InGaZn) 3.93 -3.14 -3.55 -3.28 -3.77 0.90", "O 117 (Ga2Zn) 3.94 3.56 3.82 3.56 4.00 0.75", "Zn 62 (4 O) 3.99 23.6 27.1 27.6 27.7 0.07", "Zn 37 (5 O) 3.99 23.6 22.9 23.4 23.1 0.19"]}, "run_times": ["r²SCAN ground state, with core levels and field gradients, in VASP, 2 runs (162 to 163 atoms): 499 to 636 s each on 16 vCPUs (Intel Xeon).", "LAK ground state, with core levels and field gradients, in VASP (163 atoms): 580 s on 16 vCPUs (Intel Xeon).", "HSE06 ground state, with core levels and field gradients, in VASP (163 atoms): 3,532 s on 16 vCPUs (AMD EPYC)."]}